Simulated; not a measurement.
{"subject": "a clean grain boundary", "material": "Ti (hcp)", "boundary": "(11-26)[1-100] symmetric tilt boundary", "method": "Plane-wave PAW DFT in our DFT code, at 0 K, without vibrations or spin–orbit coupling. The cell is a periodic bicrystal of 72 atoms, with two equivalent boundaries about 12 Å apart. r²SCAN relaxed its atoms (to 0.01 eV/Å, from a shaken start in place of the program's test for saddles) and its third vector, with the other two held at r²SCAN's bulk lattice. The boundary's energy is the bicrystal's excess over the perfect crystal, on the same k-points in the plane. The work of separation is the energy to part one boundary into two faces in the same repeat, so it has no plastic work and no larger reconstruction. The faces are as the cut leaves them, and may keep part of the boundary. r²SCAN relaxed the faces on a coarser mesh, and their energy is on the bicrystal's. The values in PBEsol and RPBE are single points on r²SCAN's structures, scaled evenly to each method's own bulk volume. The bicrystal's mesh has 72 k-points, a Gaussian smearing of 0.15 eV is extrapolated to none, and the smooth cutoff's middle is 450 eV in r²SCAN, 450 eV in PBEsol and 450 eV in RPBE. The search for lower electronic states was on for these energies.", "search": "Potentials only proposed the structures. 10,801 trials, many with annealing, varied the grains' slide and the boundary's number of atoms, in repeats of up to 2 coincidence cells. Most ran on the learned potential NEP89, and the learned potential PET-MAD ranked the best. The first two searches, which were independent, ended on the same energy. r²SCAN relaxed 4 candidates, and this is the lowest that ended soundly, or the simplest within 0.003 J/m² plus 0.7% of it. The cut is the weakest that the potential found among 60 flat and wavy ones, with the two weakest compared in r²SCAN.", "lab_check": "This sort missed its lab check, of clean boundaries in metals. The median of three of our higher-energy boundaries stood for a polycrystal. The energies were measured hot, and ours are at 0 K. Works of separation are unchecked.", "our_tests": "These are of samples from all our crystals. Of 62 boundaries searched again, about three times as long and from other seeds, 4 fell by 3 to 5% in energy and no other by over 1%. In 30, grains 1.7 times as thick changed the energy by 1.3% on average (at most 6.5%), and the excess volume by 0.03 Å (10% of its mean). Relaxing 13 again, with no symmetry and the program's own tolerances and test for saddles, left 12 within 0.5%, while one grain of the other transformed. On six, VASP's r²SCAN was within 3% of our DFT code's in the work of separation, and in the energy within 4%, or 0.003 J/m² for a twin of 0.02.", "doubts": ["In our r²SCAN single points the ω phase lies about 15 meV an atom below hcp, so an ω-like core would be favoured.", "Some of these results are doubtful; see the notes after them."], "geometry": {"relation": "The upper grain is the lower one turned by 180° about the boundary's normal.", "disorientation_deg": 56, "lower_grain's_directions": {"x": "[1-100]", "y": "[11-2-1]"}, "r²SCAN_lattice_constants_A": [2.936, 2.936, 4.638], "in_series": ["symmetric tilt about [1-100], at 56° (the tilt angle, which is 0° on (0001))"]}, "boundary_energy_J_m2": {"r²SCAN": 0.76, "PBEsol": 0.7, "RPBE": 0.693}, "work_of_separation_J_m2": {"r²SCAN": 3.55, "PBEsol": 3.98, "RPBE": 3.21}, "agreement": "The methods agree on the sign of the boundary's energy, and span 9% of r²SCAN's value. The methods agree on the sign of the work of separation, and span 22% of r²SCAN's value.", "r²SCAN_plain_faces": {"about": "r²SCAN relaxed the perfect crystal's slab, 14 Å thick or more and in its smallest repeat, at the flat cut on this plane that the potential found weakest. Where the grains' planes differ, it's the mean of their two slabs. The work to those faces is the work of that cleaving less the boundary's energy.", "work_of_cleaving_the_perfect_crystal_J_m2": 4.31, "work_of_separation_to_those_faces_J_m2": 3.55}, "r²SCAN_form": {"about": "A bond joins atoms within 3.52 Å. An atom is disturbed if its nearest shells, of twelve or more atoms, lie, as a root mean square, over a tenth of the shortest bond from their places in either grain. A hole's radius is the distance from its middle to the nearest nucleus. Counts are for one boundary.", "excess_volume_A3_per_A2": 0.14, "repeat_in_coincidence_cells": 1, "repeat's_area_A2": 50.6, "the_boundary's_plane_is": "a mirror", "disturbed_atoms_per_nm2": 23.7, "net_bonds_missing_per_nm2": 4.0, "bonds_cut_in_separation_per_nm2": 47.4, "shortest_distances_A": {"bicrystal": {"Ti–Ti": 2.58}, "bulk": {"Ti–Ti": 2.87}}, "roomiest_hole's_radius_A": {"bicrystal": 2.15, "bulk": 2.05}}, "r²SCAN_sites": {"about": "The 8 most disturbed of the boundary's unlike sites, and then the bulk's.", "columns": ["element", "height_over_the_boundary_A", "in_each_repeat", "bonds", "shortest_bond_A", "mean_bond_A", "voronoi_volume_A3"], "rows": [["Ti", 0.0, 2, 10, 2.72, 2.8, 16.7], ["Ti", 0.0, 2, 14, 2.73, 3.06, 19.0], ["Ti", 1.29, 4, 11, 2.58, 2.86, 16.9], ["Ti", 1.6, 4, 12, 2.72, 2.97, 18.5], ["Ti", 2.59, 4, 12, 2.73, 2.9, 17.0], ["Ti", 2.99, 4, 12, 2.68, 2.93, 17.7], ["Ti", 3.91, 4, 12, 2.76, 2.91, 17.3], ["Ti", 4.44, 4, 12, 2.75, 2.91, 17.4], ["Ti", "bulk", null, 12, 2.87, 2.9, 17.3]]}, "r²SCAN_other_forms": [{"repeat_in_coincidence_cells": 1, "boundary_energy_J_m2": 0.788, "excess_volume_A3_per_A2": 0.12}], "r²SCAN_structure": {"about": "The relaxed bicrystal, in Cartesian Å. One boundary lies at z = 12.45, and the other at about 0.", "cell": [[5.085, 0.0, 0.0], [0.0, 9.954, 0.0], [0.0, 0.0, 24.893]], "atoms": ["Ti 4.31 6.42 0.00", "Ti 3.32 1.44 0.00", "Ti 1.66 5.19 0.00", "Ti 0.88 0.21 0.00", "Ti 1.65 7.60 1.29", "Ti 0.89 2.63 1.29", "Ti 4.12 8.97 1.60", "Ti 3.50 4.00 1.60", "Ti 1.72 0.36 2.59", "Ti 0.82 5.33 2.59", "Ti 4.20 1.57 2.99", "Ti 3.43 6.55 2.99", "Ti 1.70 2.96 3.91", "Ti 0.84 7.93 3.91", "Ti 3.41 9.16 4.44", "Ti 4.22 4.19 4.44", "Ti 1.69 5.54 5.29", "Ti 0.85 0.56 5.29", "Ti 3.40 1.82 5.80", "Ti 4.23 6.80 5.80", "Ti 1.69 8.14 6.65", "Ti 0.86 3.16 6.65", "Ti 3.39 4.42 7.16", "Ti 4.23 9.40 7.16", "Ti 0.86 5.77 8.01", "Ti 1.68 0.79 8.01", "Ti 4.24 2.02 8.54", "Ti 3.39 7.00 8.54", "Ti 1.66 3.40 9.46", "Ti 0.89 8.38 9.46", "Ti 3.36 9.60 9.85", "Ti 4.27 4.62 9.85", "Ti 1.58 5.96 10.85", "Ti 0.96 0.98 10.85", "Ti 3.43 2.35 11.16", "Ti 4.19 7.33 11.16", "Ti 0.78 3.54 12.45", "Ti 1.76 8.51 12.45", "Ti 3.43 4.77 12.45", "Ti 4.20 9.74 12.45", "Ti 3.43 2.35 13.74", "Ti 4.19 7.33 13.74", "Ti 0.96 0.98 14.05", "Ti 1.58 5.96 14.05", "Ti 3.36 9.60 15.04", "Ti 4.27 4.62 15.04", "Ti 0.89 8.38 15.43", "Ti 1.66 3.40 15.43", "Ti 3.39 7.00 16.36", "Ti 4.24 2.02 16.36", "Ti 1.68 0.79 16.89", "Ti 0.86 5.77 16.89", "Ti 3.39 4.42 17.73", "Ti 4.23 9.40 17.73", "Ti 1.69 8.14 18.25", "Ti 0.86 3.16 18.25", "Ti 3.40 1.82 19.09", "Ti 4.23 6.80 19.09", "Ti 1.69 5.54 19.61", "Ti 0.85 0.56 19.61", "Ti 4.22 4.19 20.45", "Ti 3.41 9.16 20.45", "Ti 0.84 7.93 20.99", "Ti 1.70 2.96 20.99", "Ti 3.43 6.55 21.91", "Ti 4.20 1.57 21.91", "Ti 1.72 0.36 22.30", "Ti 0.82 5.33 22.30", "Ti 3.50 4.00 23.29", "Ti 4.12 8.97 23.29", "Ti 1.65 7.60 23.60", "Ti 0.89 2.63 23.60"]}, "notes_on_the_results": {"doubts": ["Few or none of the search's random starts led straight to this form, so a lower one may well exist.", "The grains are distorted even in their middles (an atom's neighbours lie up to 0.14 Å from their places), so the two boundaries interact. ", "Its other forms may differ from it only in their grains' thickness.", "In r²SCAN, PBEsol and RPBE the cleaved cell is spin-polarised."]}, "run_times": ["search for the boundary's low forms, on the learned potential NEP89 (in LAMMPS) and the learned potential PET-MAD, 4 runs: 753 to 990 s each on 16 vCPUs (Intel Xeon).", "r²SCAN relaxation of the bulk, in our DFT code (2 atoms): 21 s on 16 vCPUs (AMD EPYC).", "r²SCAN relaxation of one form of the boundary, with single points of it and of the perfect crystal, in our DFT code, 4 runs (72 to 76 atoms): 19 to 30 s each on one H100.", "r²SCAN single points of the bicrystal and the perfect crystal, in our DFT code, 2 runs (72 to 76 atoms): 107 to 133 s each on one H100.", "search for the weakest cut, on the learned potential PET-MAD (72 atoms): 59 s on 16 vCPUs (AMD EPYC).", "r²SCAN relaxation and single point of the cleaved cell, in our DFT code, 3 runs (42 to 72 atoms): 155 to 553 s each on one H100.", "PBEsol relaxation of the bulk, in our DFT code (2 atoms): 16 s on 16 vCPUs (AMD EPYC).", "PBEsol single points of the bicrystal and the perfect crystal, in our DFT code (72 atoms): 32 s on one H100.", "PBEsol single point of the cleaved cell, in our DFT code (72 atoms): 70 s on one H100.", "RPBE relaxation of the bulk, in our DFT code (2 atoms): 20 s on 16 vCPUs (AMD EPYC).", "RPBE single points of the bicrystal and the perfect crystal, in our DFT code (72 atoms): 29 s on one H100.", "RPBE single point of the cleaved cell, in our DFT code (72 atoms): 94 s on one H100.", "search for the perfect crystal's weakest flat cut, on the learned potential PET-MAD (42 atoms): 22 s on 8 vCPUs (AMD EPYC)."]}